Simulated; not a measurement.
{"formula": "CsLiHgSe2", "space_group": "I-4m2", "property": "relaxed structure and formation energy", "method": {"name": "r²SCAN+rVV10", "program": "dft"}, "notes": ["A learned potential took the relaxation's first steps, and DFT finished it. No distortion of lower symmetry was looked for, except any that an order of spins or orbitals brings, so the crystal may be unstable against one.", "The values with spin–orbit coupling rest on a further run, with no atom moved. All the others leave it out.", "The hull is built from a list of measured and predicted phases of these elements, in the same method. Most of those were relaxed by a learned potential and then loosely by DFT, which in a few left the potential's cell as it was.", "Our list of phases has no other structure of this formula, so none was compared.", "The gap in r²SCAN+rVV10 is typically 20 to 30% too narrow, by our tests."], "values": {"formation_energy_eV_per_atom": -1.063, "energy_above_hull_meV_per_atom": 0, "cohesive_energy_eV_per_atom": 2.77, "band_gap_eV": 1.3, "gap_is_direct": true, "least_direct_gap_eV": 1.3, "density_g_per_cm3": 5.93, "volume_Å3_per_atom": 27.9, "magnetic_order": "none", "formation_energy_with_spin_orbit_eV_per_atom": -1.071, "band_gap_with_spin_orbit_eV": 1.22, "least_direct_gap_with_spin_orbit_eV": 1.22, "dimensions_of_bonding": 3, "is_polar": false, "nearest_neighbours_Å": {"Hg–Se": 2.68, "Li–Se": 2.68, "Cs–Se": 3.73}, "neighbours": {"Cs": "8 Se at 3.73 Å [CsSe₈ cube]", "Li": "4 Se at 2.68 Å and 4 Hg at 3.10 Å [LiSe₄ tetrahedron]", "Hg": "4 Se at 2.68 Å and 4 Li at 3.10 Å [HgSe₄ tetrahedron]", "Se": "2 Li at 2.68 Å, 2 Hg at 2.68 Å and 4 Cs at 3.73 Å"}, "lowest_mixture_of_other_formulas": [{"formula": "Cs2Hg3Se4", "space_group": "Ibam", "share_of_atoms": 0.45, "formation_energy_eV_per_atom": -0.754, "structure_is_from": "the Materials Project"}, {"formula": "Li2Se", "space_group": "Fm-3m", "share_of_atoms": 0.3, "formation_energy_eV_per_atom": -1.42, "structure_is_from": "the Materials Project"}, {"formula": "Cs2HgSe2", "space_group": "Pbam", "share_of_atoms": 0.25, "formation_energy_eV_per_atom": -1.046}], "energy_above_that_mixture_meV_per_atom": -36}, "structure": {"cell": {"a": 4.377, "c": 14.563}, "sites": [["Cs", "2a", 0, 0, 0], ["Li", "2c", 0, 0.5, 0.25], ["Hg", "2d", 0, 0.5, 0.75], ["Se", "4e", 0, 0, 0.3567]], "relaxed_in": "r²SCAN+rVV10", "before_relaxation": {"source": "a calculated one from the Alexandria database", "space_group": "I-4m2", "cell": {"a": 4.457, "c": 14.941}, "sites": [["Cs", "2a", 0, 0, 0], ["Li", "2c", 0, 0.5, 0.25], ["Hg", "2d", 0, 0.5, 0.75], ["Se", "4e", 0, 0, 0.355]]}}, "notes_on_the_results": {"notes": ["Through its 4 Se, Li shares edges with 4 Hg, and corners with 4 Li (Li–Se–Li 109°). Through its 4 Se, Hg shares edges with 4 Li, and corners with 4 Hg (Hg–Se–Hg 109°). That count leaves out Cs.", "The formation energy is relative to bcc Cs, bcc Li, solid Hg and trigonal Se.", "The relaxed crystal is itself among the listed phases, one from Alexandria.", "No moments survive from a start with parallel spins.", "The band gap is direct, at Γ."], "on_the_method": {"known_error": "On compounds with a large volume per atom in our tests, it missed measured formation enthalpies by 0.06 eV per atom and volumes by 1.7% on average. Its competing phases and elements may have used any of our builds. Put on one zero, their energies agreed within 0.13 meV per atom in nine of ten, but about one magnetic run in fifty ended in another state."}}, "run_times": {"relaxation_and_ground_state": ["The learned potential PET-MAD, first guess at the structure, which DFT may not use (5 atoms): 10 s on 4 vCPUs (AMD EPYC).", "r²SCAN+rVV10 single point, 3 runs (5 atoms): from 8 s (75 k-points) to 14 s (75 k-points, spin-polarised) on 4 vCPUs (Intel Xeon), summing to 34 s.", "r²SCAN+rVV10 relaxation (5 atoms, 75 k-points, 5 steps): 13 s on 4 vCPUs (Intel Xeon).", "r²SCAN+rVV10 single point with band energies, 2 runs (5 atoms, 64 k-points): 8 s (bands at 3 k-points) and 12 s (bands at 54 k-points) on 4 vCPUs (Intel Xeon).", "r²SCAN+rVV10+SOC single point with band energies (5 atoms, 75 k-points, bands at 7 k-points): 25 s on 4 vCPUs (Intel Xeon).", "Together these used 6.8 vCPU-minutes."]}}